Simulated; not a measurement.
{"formula": "MgHgCd2S4", "space_group": "I-42m", "property": "point defect", "of": {"defect": "Ni on Mg's site"}, "method": {"name": "r²SCAN+rVV10 supercell at one k-point, searched from several starting structures in PBEsol, corrected for its size, and set against HSE06's band edges", "program": "VASP 6.6.1, with our DFT code for the band edges and the permittivity, and pydefect 0.10.1 for the correction", "known_error": "Twenty-nine levels of Ti to Cu, nearly all in tetrahedral semiconductors, were 0.2 eV from measured ones on average, but both in gaps of over 3.5 eV were 0.8 too high; formation energies were 0.5 eV off for Schottky and Frenkel pairs, nearly all in halides, and a like calculation of neutral oxygen vacancies was 0.8 eV off."}, "notes": ["Charges from +4 to −2 were calculated, in a supercell of 48 atoms whose images lie 10.9 Å apart. There, at one mean-value k-point, away from Γ, VASP relaxed 29 defect structures with PBEsol, and then, with r²SCAN+rVV10, the best at each charge that the defect held. A relaxation stops, often at its first step in the second functional, once it is predicted to gain under 4 meV more in the first or 8 meV in the second, and that gain is counted. One that runs out of steps may have up to 50 meV left. The size correction (after Kumagai and Oba) uses a static permittivity of 9.7 to 10.7 by axis.", "Where Ni has a partly filled d or f shell, its levels are less sure, since r²SCAN misplaces such a shell.", "The remaining notes are on the crystal's structure and ground state.", "The gap in r²SCAN+rVV10 is typically 20 to 30% too narrow, by our tests."], "caution": "Some of these results are doubtful; see the notes after them.", "structure": {"cell": {"a": 5.8, "c": 11.644}, "sites": [["Mg", "2a", 0, 0, 0], ["Hg", "2b", 0, 0, 0.5], ["Cd", "4d", 0, 0.5, 0.25], ["S", "8i", 0.2409, 0.2409, 0.1227]], "relaxed_in": "r²SCAN+rVV10", "starting_structure": "a calculated one from the Alexandria database"}, "values": {"host_band_gap_eV": 2.21, "stable_charges": [1, 0, -1], "transition_levels": [{"charges": "+1/0", "above_valence_band_eV": 0.63, "below_conduction_band_eV": 1.59}, {"charges": "0/-1", "above_valence_band_eV": 2.15, "below_conduction_band_eV": 0.06}], "formation_energy_with_fermi_level_at_valence_band_top_eV": {"+1": -0.15, "0": 0.47, "-1": 2.63, "-2": 5.67}, "formation_energy_with_fermi_level_in_mid_gap_eV": 0.47, "growth_for_these_energies": {"favours_the_defect": "most", "chemical_potentials_from_elements_at_0_K_eV": {"Ni": -0.54, "Mg": -2.92}, "in_equilibrium_with": ["the phases into which the crystal would decompose, in its place", "elemental Hg", "solid CdS from the Materials Project", "solid HgS from the Materials Project", "solid Ni₃S₄ from the Materials Project"]}, "unpaired_electrons": {"+1": 3, "0": 2, "-1": 1}, "capture_of_a_carrier": {"charge_before": 1, "captures": "electron", "zero_phonon_line_eV": 1.59, "relaxation_energy_eV": 0.33, "mean_phonon_energy_meV": 30, "huang_rhys_factor": 11.0, "classical_barrier_to_nonradiative_capture_eV": 1.2, "emission_peak_if_radiative_eV": 1.26, "emission_width_at_300_K_eV": 0.32}}, "ground_state": {"method": "r²SCAN+rVV10", "program": "our DFT code", "energy_above_hull_meV_per_atom": 29, "magnetic_order": "none"}, "notes_on_the_results": {"notes": ["Aligned by the mean electrostatic potential, HSE06's valence-band top lies 0.38 eV below r²SCAN+rVV10's, and its conduction-band bottom 0.25 eV above r²SCAN+rVV10's, whose gap is 1.59 eV with the supercell's settings. These values leave out spin–orbit coupling, which hardly changes the ground state's gap. Unless it is said below, a deep level stays put while those edges move, so its depth changes by that edge's shift.", "At a charge of 0, with two unpaired electrons and 81% of the atoms' spin on one Ni, it has 4 S at 2.28 Å, where Mg had 4 S at 2.44 Å. At a charge of −1, with one unpaired electron and 86% of the atoms' spin on one Ni, it has 4 S at 2.26 Å, where Mg had 4 S at 2.44 Å. At a charge of +1, with three unpaired electrons and 62% of the atoms' spin on one Ni, it has 4 S at 2.24 Å, where Mg had 4 S at 2.44 Å.", "These energies put the crystal 29 meV per atom above its competing phases of other formulas, which is within the functional's error, so it is taken as level with them, which narrows the chemical potentials' range or fixes them.", "At a charge of +1 the defect can capture an electron from the conduction-band bottom, which frees 1.59 eV. The atoms then move, by 3.9 amu^½ Å in mass-weighted distance, and give 0.33 eV to phonons, so the emission peaks at 1.26 eV. Of that relaxation, 0.13 eV is the correction for the cell's size, mostly for the ions' polarisation beyond it. The motion and its forces are only those within the cell. By the forces that set off that motion, the phonons' mean energy is 30 meV, and so the Huang–Rhys factor is 11. That makes the band 0.23 eV wide at half its height in the cold, and 0.32 eV at 300 K. The two states' parabolas cross 1.2 eV up, which is the classical barrier to capture without light. Any error in HSE06's gap passes into these energies. Stiff modes rule the phonons' mean energy, so the Huang–Rhys factor is a lower bound. This isn't the light of a transition within Ni's own d or f shells, which wasn't calculated. In our tests in GaN, this method's emission peaks were 0.15 to 0.9 eV too low.", "These numbers aren't settled, and are only for information. With the Fermi level at the valence-band top, the formation energy came out at 0.59 eV at a charge of +3 and 0.09 eV at +2.", "With the Fermi level at the valence-band top, the formation energy is 1.43 eV at a charge of +4. By these runs that charge is never stable, and in a larger cell the defect may not keep it.", "With the Fermi level less than 0.15 eV above the valence-band top its energy is below zero, so it would form until it had pushed the Fermi level back.", "At a charge of −2, where it isn't stable, the last carriers may be the band's own, which only so small a cell holds near the defect. The level (0/−1) lies inside r²SCAN's own conduction band, and would leave the gap if it moved with that edge to HSE06's. The level (0/−1) lies so near the conduction-band bottom that the charge −1 may not be stable. An electron that might trap itself beside it wasn't sought. Only the nearest neighbours are listed, so longer bonds may be left out."]}, "run_times": {"this_property": ["Our DFT code, r²SCAN single point, 2 runs (8 atoms): 6 s (75 k-points) and 14 s (200 k-points) on 4 vCPUs (Intel Xeon 6975P-C).", "Our DFT code, r²SCAN single point with band energies, 3 runs (8 atoms): from 8 s (75 k-points, bands at 3 k-points) to 12 s (75 k-points, bands at 49 k-points) on 4 vCPUs, summing to 30 s.", "Our DFT code, HSE06 single point (8 atoms, 75 k-points): 26 s on 16 vCPUs (AMD EPYC).", "Our DFT code, r²SCAN DFPT Γ-point phonons, permittivity and Born charges with their ground state (8 atoms, 75 k-points, further k-points of its own for the field's response): 33 s on 16 vCPUs (AMD EPYC).", "pydefect, finite-size charge corrections, 33 runs: 2 to 3 s each on 4 vCPUs, summing to 91 s.", "Its runs, timed or not, include those on the perfect crystal, and any on an element, but not those behind its hull of competing phases."]}}